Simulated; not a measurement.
{"material": "amorphous Al₄₀Zn₃₇Si₂₃ oxide", "family": "silicate glasses and oxynitrides", "design": {"base": "Al", "second": "Si", "second_percent": 23, "third": "Zn", "third_percent": 37, "fourth": null, "fourth_percent": 0, "nitrogen": 0}, "nominal_atomic_percent": {"Al": 16.46, "O": 58.85, "Si": 9.47, "Zn": 15.23}, "method": "One cell of this glass, which learned potentials quenched from the melt and DFT then relaxed. One cell's values scatter about the glass's. Springs kept the hot anions from pairing. So fast a quench leaves more disorder than a real glass has, and the composition may really crystallise or unmix. VASP then calculated the cells in r²SCAN+rVV10 at one k-point, without spin. A cell counts as relaxed if no force is over 0.15 eV/Å. A learned potential proposes how the ions follow a strain or a field, and directions in which it slides are pinned. That can leave one cell's modulus a fifth too high. The moduli are Voigt's averages, an upper bound. Neighbours are counted within 1.32 times the cation's usual distance to its three nearest anions, and their means are over the cations. The mean bond length averages each kind of bond's median. The formation energy is from the elements' crystals and molecules, whose runs had their own cutoff and k-meshes, with no correction. The electrons' responses are plain r²SCAN's. The spectrum is of independent electrons on a finer mesh, with the empty bands raised by HSE06's shift. Tauc's line is fitted where α is 30,000 to 200,000 per cm, and no gap is given where it ends well below the cells' lowest transitions. The index is at 633 nm, from ε∞ in a finite field, with that spectrum's dispersion.", "check_against_measurements": {"summary": "Against measurements on dense films and bulk glasses of oxides and oxynitrides, this method's mean error, and its root-mean-square error in a change, were: density 1% low and 5% (45 cases); Young's modulus 18% low and 21% (29 cases); index 1% high and 3% (34 cases); dielectric constant κ 3% low and 37% (76 cases); Tauc gap 13% low and 23% (31 cases, and 1 with no value). Over amorphous materials of all sorts, they were 1% high and 2% for 50 bond lengths, and 1% high and 13% for 53 coordination numbers. No formation energy or thermal conductivity was compared.", "properties": {"density": {"bar": "met", "least_change_taken_as_resolved": "12%"}, "Young's modulus": {"bar": "missed, with an error in a change of 21% (23% among films), against a bar of 11% and 64% for predicting no change", "least_change_taken_as_resolved": "26%"}, "refractive index": {"bar": "missed, with an error in a change of 4.1% among films, against a bar of 3.5% and 19% for predicting no change", "least_change_taken_as_resolved": "7%"}, "dielectric constant κ": {"bar": "missed, with an error in a change of 37% (45% among films), against a bar of 15% and 90% for predicting no change", "least_change_taken_as_resolved": "45%"}, "Tauc gap": {"bar": "missed, with an error in a change of 23%, against a bar of 9% and 39% for predicting no change", "least_change_taken_as_resolved": "26%"}, "mean bond length": {"bar": "missed, with an error in a change of 2.7% among films, against a bar of 2% and 22% for predicting no change", "least_change_taken_as_resolved": "4%"}, "mean coordination number": {"bar": "missed, with an error in a change of 13% (15% among films), against a bar of 10% and 69% for predicting no change", "least_change_taken_as_resolved": "17%"}}}, "atoms_in_the_cell": {"Al": 16, "O": 59, "Si": 10, "Zn": 15}, "density_g_per_cm3": 3.582, "youngs_modulus_gpa": 98.776, "mean_coordination": 4.146, "mean_bond_length_angstrom": 1.822, "formation_energy_ev_per_atom": -2.646, "static_dielectric_constant": 8.141, "refractive_index": 1.685, "bulk_modulus_gpa": 76.695, "shear_modulus_gpa": 38.424, "electronic_dielectric_constant": 2.79, "hse06_gap_between_levels_at_gamma_ev": 4.561, "failures": [], "structure_from_the_learned_potential": {"cubic_cell_side_angstrom": 10.701, "positions_angstrom": {"Al": [[5.619, 5.478, 7.672], [5.829, 4.204, 10.511], [2.288, 5.061, 4.359], [1.459, 6.746, 7.191], [7.025, 4.78, 4.113], [8.644, 8.46, 0.269], [5.508, 8.309, 0.58], [0.178, 0.714, 4.319], [4.64, 5.53, 2.359], [4.642, 9.966, 8.873], [0.072, 3.993, 0.759], [10.138, 6.814, 2.377], [2.823, 4.396, 0.278], [7.991, 1.899, 5.675], [7.071, 1.658, 8.828], [1.962, 1.32, 6.856]], "O": [[4.01, 1.312, 2.274], [8.454, 1.327, 9.958], [7.03, 8.087, 10.476], [5.453, 4.41, 3.431], [1.511, 1.416, 5.202], [9.293, 3.152, 1.275], [9.563, 10.072, 8.498], [5.861, 2.821, 9.444], [10.533, 5.648, 1.184], [5.443, 7.029, 1.848], [0.615, 4.426, 4.075], [0.903, 7.848, 2.219], [8.545, 8.418, 6.792], [6.721, 3.038, 1.334], [8.752, 7.679, 1.802], [9.916, 4.838, 6.212], [7.092, 0.394, 5.45], [7.6, 3.53, 5.142], [1.382, 6.267, 5.452], [5.953, 0.353, 8.628], [10.685, 9.703, 4.305], [8.043, 5.03, 2.679], [1.708, 3.532, 1.336], [6.969, 6.424, 4.623], [5.361, 7.089, 6.941], [4.448, 4.408, 0.953], [3.624, 8.002, 5.055], [1.493, 8.993, 9.977], [2.996, 7.447, 7.605], [3.045, 3.85, 5.253], [7.493, 4.943, 0.039], [7.254, 0.943, 2.888], [5.378, 9.845, 1.388], [9.339, 10.047, 0.48], [2.741, 3.446, 9.454], [3.305, 0.303, 9.577], [4.459, 9.577, 7.081], [0.61, 0.924, 2.595], [0.239, 7.908, 7.392], [5.148, 4.114, 6.772], [1.516, 5.263, 8.014], [4.523, 8.502, 9.833], [7.91, 2.28, 7.413], [0.552, 0.753, 9.961], [5.226, 10.258, 3.909], [9.61, 1.682, 5.066], [9.295, 7.68, 9.443], [7.636, 9.065, 3.895], [2.962, 9.585, 2.555], [1.644, 10.577, 7.722], [9.833, 6.727, 4.153], [5.196, 5.504, 9.356], [7.395, 5.68, 7.74], [0.135, 3.826, 9.734], [2.527, 6.072, 10.66], [5.057, 2.082, 4.945], [3.082, 5.916, 3.084], [3.668, 1.906, 7.021], [1.044, 2.72, 7.475]], "Si": [[1.736, 10.43, 9.33], [9.703, 0.243, 9.862], [4.264, 3.08, 5.932], [9.619, 8.502, 8.035], [1.303, 3.825, 8.652], [4.086, 8.054, 6.544], [10.606, 5.601, 4.995], [6.884, 10.472, 3.937], [7.976, 4.109, 1.382], [4.342, 10.41, 2.485]], "Zn": [[7.152, 7.391, 2.94], [4.117, 2.077, 8.996], [8.107, 1.389, 1.249], [2.735, 7.859, 3.392], [5.532, 2.455, 2.967], [9.292, 8.695, 4.966], [7.225, 7.197, 6.284], [2.167, 1.858, 2.147], [3.682, 6.833, 9.374], [7.656, 6.455, 9.517], [1.303, 7.428, 0.346], [0.221, 3.045, 5.646], [5.094, 0.365, 5.955], [0.829, 9.735, 2.426], [8.251, 4.171, 6.972]]}}, "structure_relaxed_by_dft": {"cubic_cell_side_angstrom": 10.693, "positions_angstrom": {"Al": [[5.62, 5.475, 7.668], [5.835, 4.191, 10.508], [2.272, 5.049, 4.34], [1.451, 6.732, 7.176], [7.016, 4.78, 4.116], [8.64, 8.471, 0.272], [5.502, 8.306, 0.577], [0.179, 0.707, 4.31], [4.63, 5.53, 2.355], [4.654, 9.951, 8.868], [0.08, 3.999, 0.772], [10.127, 6.818, 2.383], [2.83, 4.388, 0.279], [7.987, 1.896, 5.669], [7.08, 1.652, 8.826], [1.962, 1.3, 6.85]], "O": [[4.009, 1.324, 2.266], [8.471, 1.35, 9.95], [7.027, 8.094, 10.471], [5.445, 4.419, 3.431], [1.521, 1.4, 5.191], [9.299, 3.156, 1.293], [9.572, 10.079, 8.493], [5.869, 2.818, 9.429], [10.526, 5.664, 1.174], [5.438, 7.021, 1.835], [0.595, 4.426, 4.051], [0.907, 7.839, 2.226], [8.529, 8.434, 6.795], [6.718, 3.044, 1.323], [8.75, 7.687, 1.803], [9.911, 4.825, 6.217], [7.076, 0.397, 5.449], [7.594, 3.524, 5.134], [1.378, 6.254, 5.438], [5.983, 0.326, 8.653], [0.0, 9.684, 4.299], [8.035, 5.033, 2.682], [1.713, 3.537, 1.344], [6.954, 6.422, 4.628], [5.346, 7.084, 6.938], [4.452, 4.404, 0.952], [3.612, 8.004, 5.046], [1.481, 8.984, 10.001], [2.98, 7.443, 7.598], [3.022, 3.839, 5.242], [7.496, 4.945, 0.036], [7.262, 0.938, 2.883], [5.369, 9.844, 1.376], [9.337, 10.059, 0.486], [2.742, 3.441, 9.448], [3.317, 0.291, 9.572], [4.453, 9.572, 7.079], [0.59, 0.93, 2.582], [0.228, 7.89, 7.38], [5.132, 4.119, 6.762], [1.513, 5.245, 7.991], [4.521, 8.487, 9.822], [7.905, 2.278, 7.405], [0.576, 0.761, 9.959], [5.222, 10.252, 3.897], [9.609, 1.672, 5.068], [9.292, 7.69, 9.444], [7.631, 9.052, 3.904], [2.947, 9.594, 2.555], [1.649, 10.55, 7.723], [9.815, 6.727, 4.155], [5.203, 5.497, 9.355], [7.39, 5.687, 7.728], [0.141, 3.822, 9.739], [2.519, 6.057, 10.647], [5.049, 2.085, 4.931], [3.07, 5.909, 3.073], [3.666, 1.899, 7.013], [1.044, 2.695, 7.479]], "Si": [[1.747, 10.41, 9.334], [9.715, 0.262, 9.856], [4.252, 3.078, 5.923], [9.611, 8.505, 8.032], [1.303, 3.812, 8.647], [4.073, 8.051, 6.538], [10.585, 5.592, 4.992], [6.881, 10.464, 3.935], [7.978, 4.113, 1.38], [4.334, 10.41, 2.475]], "Zn": [[7.146, 7.379, 2.938], [4.124, 2.072, 8.997], [8.135, 1.382, 1.261], [2.7, 7.858, 3.393], [5.521, 2.469, 2.951], [9.297, 8.686, 4.968], [7.209, 7.22, 6.278], [2.16, 1.857, 2.159], [3.678, 6.818, 9.36], [7.65, 6.457, 9.507], [1.265, 7.388, 0.339], [0.227, 3.036, 5.647], [5.069, 0.359, 5.939], [0.829, 9.731, 2.405], [8.239, 4.168, 6.974]]}}, "run_times": ["melt and quench on the learned potential PET-MAD-S 1.6 (with VASP's single points, to correct its pressure), 4 runs (97 atoms): 2,780 to 3,636 s each on 16 vCPUs (AMD EPYC).", "r²SCAN+rVV10 relaxation in VASP, 6 runs (97 to 100 atoms): 471 to 1,253 s each on 16 vCPUs (AMD EPYC, Intel Xeon).", "r²SCAN response to a field in VASP, 4 runs (97 to 100 atoms): 1,346 to 1,920 s each on 16 vCPUs (AMD EPYC).", "r²SCAN+rVV10 force constants in VASP, 4 runs (97 to 100 atoms): 990 to 1,783 s each on 16 vCPUs (AMD EPYC, Intel Xeon).", "r²SCAN+rVV10 elastic constants in VASP, 6 runs (97 to 100 atoms): 1,698 to 2,386 s each on 16 vCPUs (AMD EPYC, Intel Xeon).", "HSE06 levels in VASP, 4 runs (97 to 100 atoms): 141 to 245 s each on 16 vCPUs (AMD EPYC, Intel Xeon).", "r²SCAN optical spectrum in VASP, 4 runs (97 to 100 atoms): 682 to 1,689 s each on 16 vCPUs (AMD EPYC, Intel Xeon).", "melt and quench on the learned potential PET-MAD-S 1.6 (with VASP's single points, to correct its pressure), 2 runs (100 atoms): 8,815 to 9,581 s each on 4 vCPUs (AMD EPYC)."]}